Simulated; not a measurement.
{"formula": "LaAu8Al2", "space_group": "P-1", "property": "electric field gradients and quadrupole couplings", "method": {"name": "r²SCAN", "program": "dft", "known_error": "These runs use's own PAW data, which differ from the ground state's."}, "notes": ["The gradients are for atoms at rest. Vzz is the tensor's principal value of largest size. A coupling is the size of eQVzz/h, for the isotope's tabulated quadrupole moment Q (Stone, IAEA, INDC(NDS)-0833, 2021). A site's number counts its element's sites in the structure's order.", "Spin–orbit coupling is left out, which can move the gradients at and beside Au. In our tests it moved some heavy elements' by next to nothing, and Bi's in Bi₂Se₃ by over half."], "caution": "Some of these results are doubtful; see the notes after them.", "structure": {"cell": {"a": 5.466, "b": 5.564, "c": 8.32, "alpha": 93.84, "beta": 107.94, "gamma": 117.54}, "sites": [["La", "1a", 0, 0, 0], ["Au", "2i", 0.2014, 0.0928, 0.4082], ["Au", "2i", 0.2093, 0.5847, 0.3118], ["Au", "2i", 0.3394, 0.6464, 0.003], ["Au", "2i", 0.3491, 0.8671, 0.7055], ["Al", "2i", 0.3042, 0.3893, 0.7094]], "relaxed_in": "r²SCAN", "starting_structure": "a guess, made by putting other elements into another crystal's structure, and relaxing or resizing it with learned potentials"}, "values": {"sites": {"La": {"Vzz_1e21_V_per_m2": -2.55, "asymmetry": 0.87, "isotope": "139La", "quadrupole_coupling_size_MHz": 12.7, "highest_NQR_line_MHz": 2.5}, "Au1": {"Vzz_1e21_V_per_m2": 8.21, "asymmetry": 0.82, "Vzz_axis": "at 60° to its shortest bond (to Al)", "isotope": "197Au", "quadrupole_coupling_size_MHz": 109, "highest_NQR_line_MHz": 60.0}, "Au2": {"Vzz_1e21_V_per_m2": -7.16, "asymmetry": 0.99, "isotope": "197Au", "quadrupole_coupling_size_MHz": 94.7, "highest_NQR_line_MHz": 54.6}, "Au3": {"Vzz_1e21_V_per_m2": 14.1, "asymmetry": 0.58, "Vzz_axis": "at 78° to its shortest bond (to Al)", "isotope": "197Au", "quadrupole_coupling_size_MHz": 186, "highest_NQR_line_MHz": 98.0}, "Au4": {"Vzz_1e21_V_per_m2": -9.22, "asymmetry": 0.76, "Vzz_axis": "at 65° to its shortest bond (to Al)", "isotope": "197Au", "quadrupole_coupling_size_MHz": 122, "highest_NQR_line_MHz": 66.6}, "Al": {"Vzz_1e21_V_per_m2": 1.5, "asymmetry": 0.97, "isotope": "27Al", "quadrupole_coupling_size_MHz": 5.31, "highest_NQR_line_MHz": 1.41}}}, "ground_state": {"method": "r²SCAN", "program": "dft", "energy_above_hull_meV_per_atom": 0, "magnetic_order": "none"}, "notes_on_the_results": {"notes": ["At Au1, a coarser mesh of k-points changes the gradient by 5%.", "At Au2, a coarser mesh of k-points changes the gradient by 6%.", "By Löwdin's projections in the DFT code, Au1's d orbitals hold 9.66 electrons, and dxy + dx²−y² − (dxz + dyz)/2 − dz² is +0.04, with z along the axis of Vzz; Au3's d orbitals hold 9.64 electrons, and dxy + dx²−y² − (dxz + dyz)/2 − dz² is −0.03, with z along the axis of Vzz; Au4's d orbitals hold 9.69 electrons, and dxy + dx²−y² − (dxz + dyz)/2 − dz² is 0.00, with z along the axis of Vzz. These counts move charge from anions to cations, so they compare only between sites with like neighbours, and to about 0.03 electron. A positive imbalance makes Vzz more positive, but uneven p orbitals, which aren't counted, often outweigh it.", "The gradient at Au1, Au2, Au3 and Au4 is less sure than the known error says. Those of linear gold(I) were 11 to 38% too small, and those of square-planar gold(III) up to 1.9 mm/s off, most of all where the measured one is near zero.", "At La and Al, a coarser mesh of k-points may change the gradient by up to a quarter, or by 0.04 × 10²¹ V/m² where it is small.", "Where the asymmetry is near 1, Vzz's sign and axis say little.", "The remaining notes are on the crystal's structure and ground state.", "The crystal's relaxation moved far from the starting structure."]}, "run_times": {"this_property": ["r²SCAN single point with electric field gradients (11 atoms, 924 k-points): 87 s on 16 vCPUs (Intel Xeon).", "r²SCAN single point with electric field gradients on a coarser k-mesh as a check (11 atoms, 450 k-points): 73 s on 4 vCPUs (Intel Xeon).", "r²SCAN single point (11 atoms, 450 k-points): 37 s on 16 vCPUs (AMD EPYC).", "Together these used 38 vCPU-minutes."]}}